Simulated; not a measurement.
{"formula": "Y6Co2Sn", "space_group": "Immm", "property": "magnetic ground state among collinear orders", "method": {"name": "r²SCAN", "program": "dft", "known_error": "On metals of V to Ni other than oxides and halides in our tests, it told rightly whether a magnet has a net moment or is an antiferromagnet in 82 of 96, made strong magnets' net moments 14% too large on average, and gave moments to 13 of 22 that have no magnetic order. Its competing phases and elements may have used any of our builds. Put on one zero, their energies agreed within 0.13 meV per atom in nine of ten, but about one magnetic run in fifty ended in another state."}, "notes": ["The moments are spins alone, and a site's is that within a sphere whose radius is about 0.4 of its atom's shortest bond.", "A label such as Y1 counts that element's sites, in the structure's order.", "The values with spin–orbit coupling rest on a further run, with no atom moved and the spins started along c. All the others leave it out.", "The polarisation is averaged over about 0.1 eV.", "Moments that are too large can reverse the polarisation's sign, as they do in iron.", "r²SCAN puts the magnetic metals Cr, Fe and Co too low in energy beside many of their compounds, so one that has been made can seem unstable, most of all where that element is among its competing phases.", "In our tests r²SCAN made most magnetic metals' net moments too large, a few by over half. A weak moment can be several times too large, and even a large one may not be real."], "caution": "Some of these results are doubtful; see the notes after them.", "structure": {"cell": {"a": 9.587, "b": 9.708, "c": 9.965}, "sites": [["Y", "8l", 0, 0.2864, 0.228], ["Y", "8m", 0.1985, 0, 0.1839], ["Y", "8n", 0.2876, 0.3159, 0], ["Co", "4g", 0, 0.1147, 0], ["Co", "4i", 0, 0, 0.3912], ["Sn", "2b", 0, 0.5, 0.5], ["Sn", "2d", 0.5, 0, 0.5]], "relaxed_in": "r²SCAN", "starting_structure": "a calculated one from the Materials Project"}, "values": {"magnetic_order": "ferrimagnetic", "kind_of_order_is_decided_in_this_method": false, "net_moment_μB_per_formula_unit": 0.18, "magnetisation_T": 0.009, "site_moments_μB": {"Y1": -0.11, "Y2": -0.12, "Y3": -0.1, "Co1": 1.11, "Co2": 1.03}, "spin_polarisation_at_fermi_level_percent": 13, "with_spin_orbit": {"sizes_of_spin_moments_μB": {"Co": 1.08}, "net_spin_moment_μB_per_formula_unit": 0.22}, "without_it_on_the_same_k_points": {"sizes_of_spin_moments_μB": {"Co": 1.09}, "net_spin_moment_μB_per_formula_unit": 0.22}, "list_of_orders": [{"order": "parallel spins on Co1 and Co2", "energy_meV_per_magnetic_atom": 0}, {"order": "spins opposed in none of the Co2–Co2 pairs at 2.17 Å, none of the Co1–Co2 pairs at 4.05 Å and 1/3 at 6.17 Å", "energy_meV_per_magnetic_atom": 3.3}, {"order": "spins opposed in none of the Co2–Co2 pairs at 2.17 Å, all of the Co1–Co2 pairs at 4.05 Å and 2/3 at 6.17 Å", "energy_meV_per_magnetic_atom": 8.4}, {"order": "spins opposed in all of the Co2–Co2 pairs at 2.17 Å, all of the Co1–Co2 pairs at 4.05 Å and 1/3 at 6.17 Å (0.5 to 1.1 μB on Co)", "energy_meV_per_magnetic_atom": 17.8}]}, "ground_state": {"method": "r²SCAN", "program": "dft", "energy_above_hull_meV_per_atom": 33}, "notes_on_the_results": {"notes": ["By their coarse meshes of k-points, the list's energies can be several meV off.", "The magnetic order is undecided, since the lowest states are too close to rank with confidence. The values are for one of them. The sites' moments are largely cancelled by an opposed spin that is spread over the other atoms and between them.", "This is the lowest state found from 20 collinear starts. The list's distances and energies, per Co, are from rougher runs with fewer k-points, on the structure relaxed from parallel spins. With the two compared states relaxed and with the full k-points, the best other state whose large spins aren't parallel lies 2.6 meV per Co higher. The list leaves out further states, from +9.6 up."]}}